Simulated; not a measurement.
{"material": "Cu(001) on BAs(110) (zinc blende structure)", "family": "metal films on covalent crystals", "design": {"metal": "Cu(001)", "substrate": "BAs(110)"}, "interface": "Cu(001) on BAs(110) (zinc blende structure)", "metal_structure": "fcc", "model": "A clean film on a clean face, at 0 K. It is strained to a common cell with at least six of its atoms to a layer, and never to a smaller one or a multiple of that, even where the two lattices match, so it usually meets the face at many different sites. The work of adhesion is the work to part them, or twice the metal's surface energy if that is less. The contact angle follows from it by the Young–Dupré equation.", "method": "r²SCAN+rVV10 with PAW at 450 eV, in the DFT code. The learned potential PET-MAD searched for the face's reconstruction and the film's placing, and DFT relaxed the lowest that it found, with the ceramic's lower half held and the film's outer layers rigid. There is no dipole correction. Each material's crystal and surface energy, and an insulator's band edges, were calculated once beforehand, and aren't among this design's timed runs.", "check_against_measurements": {"summary": "This method failed its check. The work of adhesion was compared with published wetting, mostly read at second hand. Nearly all is of liquid drops, whose works were divided by 0.78, the median ratio of the liquids' measured tensions to the calculated surface energies. On 27 pairs, changes were 0.65 J/m² off, where 0.45 was allowed and predicting none gives 0.61, and the values were 0.7 J/m² too high on average, perhaps because the measured faces were oxidised. Changes of metal on one crystal were 0.44 off, against 0.70, and changes of crystal 0.92, against 0.36. The angle was not scored, and the height and the barrier are unchecked. Only six of the listed crystals were compared, and no film of Sb, Bi or a compound.", "properties": {}}, "work_of_adhesion_J_per_m2": 2.13, "work_to_part_J_per_m2": 2.13, "work_to_part_before_sides_relax_J_per_m2": 3.09, "work_to_part_by_PET_MAD_J_per_m2": 1.78, "given_back_as_sides_relax_J_per_m2": {"film": 0.07, "ceramic": 0.89}, "contact_angle_degrees": 87, "metal_surface_energy_J_per_m2": 2.02, "ceramic_surface_energy_mean_of_both_faces_J_per_m2": 1.72, "first_layer_above_highest_ceramic_atom_angstrom": 1.97, "first_layer_to_nearest_ceramic_atom": {"Cu–As": {"least_angstrom": 2.32, "mean_angstrom": 2.57, "film_atoms": 8, "film_atoms_near_the_least": 6, "near_means_within_angstrom": 0.35}, "Cu–B": {"least_angstrom": 2.06, "mean_angstrom": 2.62, "film_atoms": 8, "film_atoms_near_the_least": 3, "near_means_within_angstrom": 0.35}}, "in_the_top_angstrom_of_a_cell_of_the_bare_face": "1 As and 1 B", "area_angstrom2": 48.4, "film_principal_strains": [0.0056, -0.0519], "angle_as_laid_between_film_shortest_in_plane_bond_and_face_shortest_repeat_degrees": 0.0, "k_mesh": [5, 3, 1], "electron_barrier_with_HSE06_edges_eV": 1.44, "ceramic_HSE06_gap_on_its_mesh_eV": 1.84, "barrier_range_over_the_middle_atoms_eV": 0.18, "barrier_definition": "The bulk's HSE06 conduction edge, lined up on the electrostatic potential at the slab's middle atoms, less the slab's r²SCAN+rVV10 Fermi level. The range is the span of those atoms' line-ups. That span is between single sites of a thin, relaxed slab, and isn't the mean's error. In 173 test designs the innermost atoms alone moved the mean by at most about 0.25 eV.", "bulk_HSE06_and_r2SCAN_edges_seconds_on_16_CPUs": 22, "structure_relaxed_by_PET_MAD": {"cell_angstrom": [[0.0, 4.775, 0.0], [-10.128, 0.0, 0.0], [0.0, 0.0, 25.482]], "elements": ["As", "As", "As", "B", "B", "B", "As", "As", "As", "B", "B", "B", "As", "As", "As", "B", "B", "B", "As", "As", "As", "B", "B", "B", "As", "As", "As", "B", "B", "B", "Cu", "Cu", "Cu", "Cu", "Cu", "Cu", "Cu", "Cu", "Cu", "Cu", "Cu", "Cu", "Cu", "Cu", "Cu", "Cu", "Cu", "Cu", "Cu", "Cu", "Cu", "Cu", "Cu", "Cu", "Cu", "Cu", "Cu", "Cu", "Cu", "Cu", "Cu", "Cu"], "positions_angstrom": [[-3.374, 4.579, 5.5], [-10.126, 4.579, 5.5], [-6.75, 4.579, 5.5], [-5.061, 3.619, 6.238], [-1.685, 3.619, 6.238], [-8.438, 3.619, 6.238], [-6.751, 1.242, 7.475], [-3.375, 1.242, 7.475], [-10.127, 1.242, 7.475], [-5.063, 2.405, 7.365], [-1.687, 2.405, 7.365], [-8.439, 2.405, 7.365], [-5.064, 3.581, 9.118], [-1.688, 3.581, 9.118], [-8.44, 3.581, 9.118], [-6.752, 0.0, 9.118], [-3.376, 0.0, 9.118], [0.0, 0.0, 9.118], [-6.75, 1.2, 10.846], [-3.376, 1.193, 10.84], [-10.126, 1.191, 10.843], [-5.054, 2.358, 10.788], [-1.684, 2.347, 10.765], [-8.449, 2.358, 10.787], [-5.062, 3.569, 12.484], [-1.687, 3.546, 12.433], [-8.438, 3.566, 12.481], [-6.753, 4.736, 12.472], [-3.35, 4.748, 12.479], [-10.152, 4.756, 12.493], [-6.681, 5.212, 14.485], [-4.069, 5.067, 14.449], [-1.593, 5.069, 14.358], [-9.269, 5.046, 14.439], [-6.681, 7.564, 14.408], [-4.174, 7.41, 14.531], [-1.618, 7.402, 14.579], [-9.183, 7.388, 14.545], [-7.933, 6.272, 16.349], [-5.416, 6.278, 16.346], [-2.883, 6.233, 16.335], [-0.343, 6.224, 16.332], [-7.936, 3.893, 16.337], [-5.415, 3.9, 16.335], [-2.878, 3.859, 16.35], [-0.344, 3.85, 16.352], [-6.675, 5.063, 18.202], [-4.143, 5.063, 18.202], [-1.611, 5.063, 18.202], [-9.207, 5.063, 18.202], [-6.675, 7.45, 18.202], [-4.143, 7.45, 18.202], [-1.611, 7.45, 18.202], [-9.207, 7.45, 18.202], [-7.941, 6.256, 19.982], [-5.409, 6.256, 19.982], [-2.877, 6.256, 19.982], [-0.345, 6.256, 19.982], [-7.941, 3.869, 19.982], [-5.409, 3.869, 19.982], [-2.877, 3.869, 19.982], [-0.345, 3.869, 19.982]]}, "structure_relaxed_by_DFT": {"cell_angstrom": [[0.0, 4.775, 0.0], [-10.128, 0.0, 0.0], [0.0, 0.0, 25.482]], "elements": ["As", "As", "As", "B", "B", "B", "As", "As", "As", "B", "B", "B", "As", "As", "As", "B", "B", "B", "As", "As", "As", "B", "B", "B", "As", "As", "As", "B", "B", "B", "Cu", "Cu", "Cu", "Cu", "Cu", "Cu", "Cu", "Cu", "Cu", "Cu", "Cu", "Cu", "Cu", "Cu", "Cu", "Cu", "Cu", "Cu", "Cu", "Cu", "Cu", "Cu", "Cu", "Cu", "Cu", "Cu", "Cu", "Cu", "Cu", "Cu", "Cu", "Cu"], "positions_angstrom": [[-3.374, 4.579, 5.5], [-10.126, 4.579, 5.5], [-6.75, 4.579, 5.5], [-5.061, 3.619, 6.238], [-1.685, 3.619, 6.238], [-8.438, 3.619, 6.238], [-6.751, 1.242, 7.475], [-3.375, 1.242, 7.475], [-10.127, 1.242, 7.475], [-5.063, 2.405, 7.365], [-1.687, 2.405, 7.365], [-8.439, 2.405, 7.365], [-5.064, 3.581, 9.118], [-1.688, 3.581, 9.118], [-8.44, 3.581, 9.118], [-6.752, 0.0, 9.118], [-3.376, 0.0, 9.118], [0.0, 0.0, 9.118], [-6.751, 1.19, 10.836], [-3.376, 1.186, 10.826], [-10.126, 1.184, 10.827], [-5.058, 2.351, 10.777], [-1.686, 2.34, 10.753], [-8.446, 2.35, 10.774], [-5.06, 3.565, 12.451], [-1.687, 3.549, 12.409], [-8.441, 3.564, 12.444], [-6.754, 4.732, 12.476], [-3.348, 4.749, 12.476], [-10.152, 4.753, 12.481], [-6.69, 5.191, 14.484], [-4.074, 5.098, 14.425], [-1.605, 5.083, 14.339], [-9.279, 5.092, 14.405], [-6.676, 7.535, 14.37], [-4.177, 7.436, 14.49], [-1.618, 7.408, 14.545], [-9.174, 7.428, 14.51], [-7.935, 6.282, 16.317], [-5.417, 6.283, 16.313], [-2.884, 6.246, 16.302], [-0.341, 6.243, 16.299], [-7.938, 3.898, 16.297], [-5.415, 3.899, 16.295], [-2.879, 3.871, 16.312], [-0.347, 3.87, 16.313], [-6.676, 5.07, 18.148], [-4.144, 5.07, 18.148], [-1.612, 5.07, 18.148], [-9.208, 5.07, 18.148], [-6.676, 7.458, 18.148], [-4.144, 7.458, 18.148], [-1.612, 7.458, 18.148], [-9.208, 7.458, 18.148], [-7.942, 6.264, 19.928], [-5.41, 6.264, 19.928], [-2.878, 6.264, 19.928], [-0.346, 6.264, 19.928], [-7.942, 3.877, 19.928], [-5.41, 3.877, 19.928], [-2.878, 3.877, 19.928], [-0.346, 3.877, 19.928]]}, "run_times": ["search of a film's placings with PET-MAD (62 atoms): 69 s on 16 vCPUs (AMD EPYC).", "r²SCAN+rVV10 relaxation of a slab, 5 runs (30 to 62 atoms): 24 to 169 s each on 16 vCPUs (AMD EPYC).", "r²SCAN+rVV10 levels of a slab (62 atoms): 122 s on 16 vCPUs (AMD EPYC)."]}